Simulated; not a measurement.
{"formula": "RbYCuSe3", "space_group": "P2_1/m", "property": "electric field gradients and quadrupole couplings", "method": {"name": "r²SCAN+rVV10", "program": "dft", "known_error": "In our tests on 74 crystals, 83 quadrupole couplings of various elements lay typically 10% from the measured ones, and within 25% four times in five, though small ones can be far off."}, "notes": ["The gradients are for atoms at rest. Vzz is the tensor's principal value of largest size. A coupling is the size of eQVzz/h, for the isotope's tabulated quadrupole moment Q (Stone, IAEA, INDC(NDS)-0833, 2021). A site's number counts its element's sites in the structure's order."], "caution": "Some of these results are doubtful; see the notes after them.", "values": {"sites": {"Rb": {"Vzz_1e21_V_per_m2": -2.67, "asymmetry": 0.29, "isotope": "87Rb", "quadrupole_coupling_size_MHz": 8.62, "highest_NQR_line_MHz": 4.37}, "Y": {"Vzz_1e21_V_per_m2": 2.42, "asymmetry": 0.01}, "Cu": {"Vzz_1e21_V_per_m2": -5.18, "asymmetry": 0.47, "Vzz_axis": "towards a neighbouring Se", "isotope": "63Cu", "quadrupole_coupling_size_MHz": 27.5, "highest_NQR_line_MHz": 14.3}, "Se1": {"Vzz_1e21_V_per_m2": 11.7, "asymmetry": 0.13}, "Se2": {"Vzz_1e21_V_per_m2": 2.7, "asymmetry": 0.8}, "Se3": {"Vzz_1e21_V_per_m2": -16.5, "asymmetry": 0.06}}}, "structure": {"cell": {"a": 9.24, "b": 4.055, "c": 9.614, "beta": 109.55}, "sites": [["Rb", "2e", 0.2097, 0.25, 0.2452], ["Y", "2e", 0.6756, 0.25, 0.1406], ["Cu", "2e", 0.0826, 0.25, 0.6043], ["Se", "2e", 0.1107, 0.25, 0.8626], ["Se", "2e", 0.5293, 0.25, 0.8305], ["Se", "2e", 0.8121, 0.25, 0.4625]], "relaxed_in": "r²SCAN+rVV10", "starting_structure": "a calculated one from the Alexandria database"}, "ground_state": {"method": "r²SCAN+rVV10", "program": "dft", "energy_above_hull_meV_per_atom": 53, "magnetic_order": "none"}, "notes_on_the_results": {"notes": ["By Löwdin's projections, Cu's d orbitals hold 9.65 electrons, and dxy + dx²−y² − (dxz + dyz)/2 − dz² is −0.07, with z along the axis of Vzz. These counts move charge from anions to cations, so they compare only between sites with like neighbours, and to about 0.03 electron. A positive imbalance makes Vzz more positive, but uneven p orbitals, which aren't counted, often outweigh it.", "At Rb, Y, Se1, Se2 and Se3, a coarser mesh of k-points may change the gradient by up to a quarter, or by 0.04 × 10²¹ V/m² where it is small.", "Where the asymmetry is near 1, Vzz's sign and axis say little."]}, "run_times": {"this_property": ["r²SCAN+rVV10 single point with electric field gradients, 2 runs (12 atoms): 31 s (270 k-points) and 34 s (528 k-points) on 16 vCPUs (Intel Xeon).", "r²SCAN+rVV10 single point (12 atoms, 270 k-points): 24 s on 16 vCPUs (AMD EPYC).", "Together these used 24 vCPU-minutes."]}}